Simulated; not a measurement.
{"formula": "Zn2SiO4", "space_group": "Pnma", "property": "shifts of the vibrations at Γ with pressure", "method": {"name": "harmonic modes at Γ, from force constants by perturbation theory in r²SCAN, in cells with 2% less and more volume, with the shape and atoms relaxed", "program": "The DFT code, with our own scripts for the modes and their slopes", "known_error": "In our tests on 14 insulators without moments, half of 62 measured slopes, all under 10 cm⁻¹ per GPa, were met within 0.4, and nine in ten within 1.1."}, "notes": ["A Grüneisen parameter is −d ln ν/d ln V, and a slope is that times the frequency over the bulk modulus, both at zero pressure and 0 K.", "In our tests, two codes' Grüneisen parameters differed by up to 0.15 for lines above 170 cm⁻¹, and mostly by up to 0.4 for those from 90 to 150, and none under 90 was compared. For a line near 90 cm⁻¹ that pressure softens fast, they were −5.9 and −4.4.", "Polar modes are taken at their transverse frequencies.", "The remaining notes are on the crystal's structure and ground state.", "The measured crystal that matches it was made under high pressure, and may be only metastable at normal pressure.", "A real form can lie above another if it is made at high pressure or temperature. DFT can also misrank two forms, as r²SCAN puts rutile above anatase, and hcp Co above bcc.", "The gap in r²SCAN is typically 20 to 30% too narrow, by our tests."], "caution": "The crystal's structure or ground state is in some doubt; see the notes after the results.", "structure": {"cell": {"a": 10.279, "b": 6.657, "c": 5.064}, "sites": [["Zn", "8d", 0.156, 0.0004, 0.1755], ["Si", "4c", 0.4079, 0.25, 0.1767], ["O", "4c", 0.0606, 0.25, 0.2383], ["O", "4c", 0.3878, 0.25, 0.8567], ["O", "8d", 0.1629, 0.5497, 0.795]], "relaxed_in": "r²SCAN", "starting_structure": "a measured one from the Crystallography Open Database"}, "values": {"highest_mode_slope_cm-1_per_GPa": 5.4, "highest_mode_gruneisen_parameter": 0.45, "least_gruneisen_parameter_of_modes_from_50_cm-1": -1.6, "modes": [{"frequency_cm-1": 68, "symmetry": "Ag", "allowed_in": "Raman", "gruneisen_parameter": -0.1, "slope_cm-1_per_GPa": -0.1, "kinetic_energy_and_motion": "Zn 68%, O 24%"}, {"frequency_cm-1": 75, "symmetry": "B3g", "allowed_in": "Raman", "gruneisen_parameter": -1.6, "slope_cm-1_per_GPa": -1.4, "kinetic_energy_and_motion": "Zn 79%, O 20%"}, {"frequency_cm-1": 82, "symmetry": "Au", "allowed_in": "neither Raman nor infrared", "gruneisen_parameter": -1.5, "slope_cm-1_per_GPa": -1.4, "kinetic_energy_and_motion": "Zn 75%, O 18%"}, {"frequency_cm-1": 92, "symmetry": "B1g", "allowed_in": "Raman", "gruneisen_parameter": -0.3, "slope_cm-1_per_GPa": -0.3, "kinetic_energy_and_motion": "Zn 84%, O 16%"}, {"frequency_cm-1": 106, "symmetry": "B3u", "allowed_in": "infrared", "gruneisen_parameter": -0.7, "slope_cm-1_per_GPa": -0.9, "kinetic_energy_and_motion": "Zn 47%, O 36%, Si 16%"}, {"frequency_cm-1": 109, "symmetry": "Ag", "allowed_in": "Raman", "gruneisen_parameter": -0.9, "slope_cm-1_per_GPa": -1.1, "kinetic_energy_and_motion": "Zn 54%, O 35%"}, {"frequency_cm-1": 110, "symmetry": "B3g", "allowed_in": "Raman", "gruneisen_parameter": 0.5, "slope_cm-1_per_GPa": 0.6, "kinetic_energy_and_motion": "Zn 79%"}, {"frequency_cm-1": 128, "symmetry": "Au", "allowed_in": "neither Raman nor infrared", "gruneisen_parameter": 0.3, "slope_cm-1_per_GPa": 0.4, "kinetic_energy_and_motion": "Zn 84%, O 15%"}, {"frequency_cm-1": 128, "symmetry": "B2g", "allowed_in": "Raman", "gruneisen_parameter": -0.7, "slope_cm-1_per_GPa": -1.1, "kinetic_energy_and_motion": "Zn 50%, O 34%, Si 16%"}, {"frequency_cm-1": 129, "symmetry": "B1g", "allowed_in": "Raman", "gruneisen_parameter": -0.2, "slope_cm-1_per_GPa": -0.3, "kinetic_energy_and_motion": "Zn 55%, O 39%"}, {"frequency_cm-1": 132, "symmetry": "B2u", "allowed_in": "infrared", "gruneisen_parameter": 0.2, "slope_cm-1_per_GPa": 0.2, "kinetic_energy_and_motion": "Zn 91%"}, {"frequency_cm-1": 138, "symmetry": "Au", "allowed_in": "neither Raman nor infrared", "gruneisen_parameter": -0.5, "slope_cm-1_per_GPa": -0.8, "kinetic_energy_and_motion": "Zn 71%, O 29%"}, {"frequency_cm-1": 153, "symmetry": "B1u", "allowed_in": "infrared", "gruneisen_parameter": -0.4, "slope_cm-1_per_GPa": -0.7, "kinetic_energy_and_motion": "Zn 70%, O 28%"}, {"frequency_cm-1": 157, "symmetry": "B1g", "allowed_in": "Raman", "gruneisen_parameter": -0.2, "slope_cm-1_per_GPa": -0.5, "kinetic_energy_and_motion": "Zn 79%, O 18%"}, {"frequency_cm-1": 158, "symmetry": "B2g", "allowed_in": "Raman", "gruneisen_parameter": 0.0, "slope_cm-1_per_GPa": 0.1, "kinetic_energy_and_motion": "Zn 66%, O 24%"}, {"frequency_cm-1": 167, "symmetry": "B3g", "allowed_in": "Raman", "gruneisen_parameter": -0.3, "slope_cm-1_per_GPa": -0.5, "kinetic_energy_and_motion": "O 50%, Zn 45%"}, {"frequency_cm-1": 169, "symmetry": "B2u", "allowed_in": "infrared", "gruneisen_parameter": -0.1, "slope_cm-1_per_GPa": -0.1, "kinetic_energy_and_motion": "Zn 58%, O 40%"}, {"frequency_cm-1": 173, "symmetry": "Ag", "allowed_in": "Raman", "gruneisen_parameter": -0.62, "slope_cm-1_per_GPa": -1.2, "kinetic_energy_and_motion": "Zn 46%, O 46%"}, {"frequency_cm-1": 178, "symmetry": "B2g", "allowed_in": "Raman", "gruneisen_parameter": -0.03, "slope_cm-1_per_GPa": -0.1, "kinetic_energy_and_motion": "Zn 73%, O 24%"}, {"frequency_cm-1": 178, "symmetry": "Au", "allowed_in": "neither Raman nor infrared", "gruneisen_parameter": 0.56, "slope_cm-1_per_GPa": 1.1, "kinetic_energy_and_motion": "O 49%, Zn 37%"}, {"frequency_cm-1": 187, "symmetry": "B1g", "allowed_in": "Raman", "gruneisen_parameter": 0.91, "slope_cm-1_per_GPa": 2.0, "kinetic_energy_and_motion": "Zn 59%, O 30%"}, {"frequency_cm-1": 204, "symmetry": "B2u", "allowed_in": "infrared", "gruneisen_parameter": 0.38, "slope_cm-1_per_GPa": 0.9, "kinetic_energy_and_motion": "Zn 62%, O 26%"}, {"frequency_cm-1": 209, "symmetry": "B3g", "allowed_in": "Raman", "gruneisen_parameter": 0.63, "slope_cm-1_per_GPa": 1.5, "kinetic_energy_and_motion": "Zn 60%, O 27%"}, {"frequency_cm-1": 217, "symmetry": "B3u", "allowed_in": "infrared", "gruneisen_parameter": 0.37, "slope_cm-1_per_GPa": 0.9, "kinetic_energy_and_motion": "O 82%, Zn 17%; turns SiO₄ groups"}, {"frequency_cm-1": 221, "symmetry": "B1u", "allowed_in": "infrared", "gruneisen_parameter": 0.68, "slope_cm-1_per_GPa": 1.8, "kinetic_energy_and_motion": "Zn 67%, O 24%"}, {"frequency_cm-1": 229, "symmetry": "B2g", "allowed_in": "Raman", "gruneisen_parameter": 0.27, "slope_cm-1_per_GPa": 0.7, "kinetic_energy_and_motion": "O 73%, Zn 23%"}, {"frequency_cm-1": 232, "symmetry": "B1u", "allowed_in": "infrared", "gruneisen_parameter": 0.55, "slope_cm-1_per_GPa": 1.5, "kinetic_energy_and_motion": "O 73%, Zn 21%"}, {"frequency_cm-1": 233, "symmetry": "Ag", "allowed_in": "Raman", "gruneisen_parameter": 0.85, "slope_cm-1_per_GPa": 2.3, "kinetic_energy_and_motion": "Zn 55%, O 44%"}, {"frequency_cm-1": 248, "symmetry": "B3u", "allowed_in": "infrared", "gruneisen_parameter": -0.7, "slope_cm-1_per_GPa": -2.0, "kinetic_energy_and_motion": "Zn 55%, O 44%"}, {"frequency_cm-1": 250, "symmetry": "B1u", "allowed_in": "infrared", "gruneisen_parameter": -0.52, "slope_cm-1_per_GPa": -1.5, "kinetic_energy_and_motion": "O 47%, Zn 47%"}, {"frequency_cm-1": 252, "symmetry": "Ag", "allowed_in": "Raman", "gruneisen_parameter": 0.51, "slope_cm-1_per_GPa": 1.5, "kinetic_energy_and_motion": "O 60%, Zn 30%"}, {"frequency_cm-1": 265, "symmetry": "B3u", "allowed_in": "infrared", "gruneisen_parameter": 0.89, "slope_cm-1_per_GPa": 2.7, "kinetic_energy_and_motion": "Zn 81%, O 15%"}, {"frequency_cm-1": 269, "symmetry": "B2g", "allowed_in": "Raman", "gruneisen_parameter": 0.23, "slope_cm-1_per_GPa": 0.7, "kinetic_energy_and_motion": "O 59%, Zn 37%"}, {"frequency_cm-1": 346, "symmetry": "B3u", "allowed_in": "infrared", "gruneisen_parameter": 0.97, "slope_cm-1_per_GPa": 3.9, "kinetic_energy_and_motion": "O 56%, Zn 25%, Si 19%; stretches Zn–O"}, {"frequency_cm-1": 350, "symmetry": "Ag", "allowed_in": "Raman", "gruneisen_parameter": 0.75, "slope_cm-1_per_GPa": 3.0, "kinetic_energy_and_motion": "O 69%, Zn 17%"}, {"frequency_cm-1": 354, "symmetry": "B1u", "allowed_in": "infrared", "gruneisen_parameter": 1.05, "slope_cm-1_per_GPa": 4.3, "kinetic_energy_and_motion": "O 47%, Si 35%, Zn 17%; shifts SiO₄ groups"}, {"frequency_cm-1": 358, "symmetry": "Ag", "allowed_in": "Raman", "gruneisen_parameter": 0.55, "slope_cm-1_per_GPa": 2.3, "kinetic_energy_and_motion": "O 62%, Zn 22%, Si 16%; stretches Zn–O"}, {"frequency_cm-1": 366, "symmetry": "B1u", "allowed_in": "infrared", "gruneisen_parameter": 0.55, "slope_cm-1_per_GPa": 2.3, "kinetic_energy_and_motion": "O 89%; bends SiO₄ groups"}, {"frequency_cm-1": 367, "symmetry": "B3g", "allowed_in": "Raman", "gruneisen_parameter": 1.54, "slope_cm-1_per_GPa": 6.5, "kinetic_energy_and_motion": "O 61%, Zn 20%, Si 19%; stretches Zn–O"}, {"frequency_cm-1": 378, "symmetry": "B2g", "allowed_in": "Raman", "gruneisen_parameter": 0.82, "slope_cm-1_per_GPa": 3.6, "kinetic_energy_and_motion": "O 47%, Zn 27%, Si 26%; stretches Zn–O"}, {"frequency_cm-1": 380, "symmetry": "B2g", "allowed_in": "Raman", "gruneisen_parameter": 0.66, "slope_cm-1_per_GPa": 2.9, "kinetic_energy_and_motion": "O 69%, Zn 16%"}, {"frequency_cm-1": 380, "symmetry": "Au", "allowed_in": "neither Raman nor infrared", "gruneisen_parameter": 1.38, "slope_cm-1_per_GPa": 6.1, "kinetic_energy_and_motion": "O 59%, Si 23%, Zn 18%; stretches Zn–O"}, {"frequency_cm-1": 383, "symmetry": "B1g", "allowed_in": "Raman", "gruneisen_parameter": 1.03, "slope_cm-1_per_GPa": 4.6, "kinetic_energy_and_motion": "O 65%, Si 34%"}, {"frequency_cm-1": 383, "symmetry": "B2u", "allowed_in": "infrared", "gruneisen_parameter": 1.58, "slope_cm-1_per_GPa": 7.0, "kinetic_energy_and_motion": "O 63%, Zn 21%, Si 16%; stretches Zn–O"}, {"frequency_cm-1": 389, "symmetry": "B3u", "allowed_in": "infrared", "gruneisen_parameter": 0.62, "slope_cm-1_per_GPa": 2.8, "kinetic_energy_and_motion": "O 82%; bends SiO₄ groups"}, {"frequency_cm-1": 438, "symmetry": "B1g", "allowed_in": "Raman", "gruneisen_parameter": 1.64, "slope_cm-1_per_GPa": 8.3, "kinetic_energy_and_motion": "O 86%; turns SiO₄ groups"}, {"frequency_cm-1": 454, "symmetry": "Au", "allowed_in": "neither Raman nor infrared", "gruneisen_parameter": 1.19, "slope_cm-1_per_GPa": 6.2, "kinetic_energy_and_motion": "O 92%; turns SiO₄ groups"}, {"frequency_cm-1": 464, "symmetry": "B3g", "allowed_in": "Raman", "gruneisen_parameter": 1.42, "slope_cm-1_per_GPa": 7.6, "kinetic_energy_and_motion": "O 87%; turns SiO₄ groups"}, {"frequency_cm-1": 466, "symmetry": "B3u", "allowed_in": "infrared", "gruneisen_parameter": -0.01, "slope_cm-1_per_GPa": -0.1, "kinetic_energy_and_motion": "O 56%, Si 40%; bends SiO₄ groups"}, {"frequency_cm-1": 466, "symmetry": "B1u", "allowed_in": "infrared", "gruneisen_parameter": 0.07, "slope_cm-1_per_GPa": 0.3, "kinetic_energy_and_motion": "O 63%, Si 32%; bends SiO₄ groups"}, {"frequency_cm-1": 469, "symmetry": "Ag", "allowed_in": "Raman", "gruneisen_parameter": -0.02, "slope_cm-1_per_GPa": -0.1, "kinetic_energy_and_motion": "O 63%, Si 33%; bends SiO₄ groups"}, {"frequency_cm-1": 478, "symmetry": "B2g", "allowed_in": "Raman", "gruneisen_parameter": -0.02, "slope_cm-1_per_GPa": -0.1, "kinetic_energy_and_motion": "O 68%, Si 29%; bends SiO₄ groups"}, {"frequency_cm-1": 501, "symmetry": "B2u", "allowed_in": "infrared", "gruneisen_parameter": 0.89, "slope_cm-1_per_GPa": 5.2, "kinetic_energy_and_motion": "O 98%; turns SiO₄ groups"}, {"frequency_cm-1": 544, "symmetry": "B1g", "allowed_in": "Raman", "gruneisen_parameter": 1.03, "slope_cm-1_per_GPa": 6.5, "kinetic_energy_and_motion": "O 93%; bends SiO₄ groups"}, {"frequency_cm-1": 546, "symmetry": "B2u", "allowed_in": "infrared", "gruneisen_parameter": 1.52, "slope_cm-1_per_GPa": 9.6, "kinetic_energy_and_motion": "O 97%; bends SiO₄ groups"}, {"frequency_cm-1": 552, "symmetry": "B3g", "allowed_in": "Raman", "gruneisen_parameter": 1.01, "slope_cm-1_per_GPa": 6.5, "kinetic_energy_and_motion": "O 93%; bends SiO₄ groups"}, {"frequency_cm-1": 561, "symmetry": "Au", "allowed_in": "neither Raman nor infrared", "gruneisen_parameter": 1.27, "slope_cm-1_per_GPa": 8.2, "kinetic_energy_and_motion": "O 91%; bends SiO₄ groups"}, {"frequency_cm-1": 565, "symmetry": "B1u", "allowed_in": "infrared", "gruneisen_parameter": 0.51, "slope_cm-1_per_GPa": 3.3, "kinetic_energy_and_motion": "O 84%; bends SiO₄ groups"}, {"frequency_cm-1": 570, "symmetry": "Ag", "allowed_in": "Raman", "gruneisen_parameter": 0.44, "slope_cm-1_per_GPa": 2.9, "kinetic_energy_and_motion": "O 80%, Si 17%; bends SiO₄ groups"}, {"frequency_cm-1": 572, "symmetry": "B3u", "allowed_in": "infrared", "gruneisen_parameter": 0.5, "slope_cm-1_per_GPa": 3.3, "kinetic_energy_and_motion": "O 81%, Si 19%; bends SiO₄ groups"}, {"frequency_cm-1": 584, "symmetry": "B2u", "allowed_in": "infrared", "gruneisen_parameter": 0.69, "slope_cm-1_per_GPa": 4.7, "kinetic_energy_and_motion": "O 79%, Si 16%; bends SiO₄ groups"}, {"frequency_cm-1": 584, "symmetry": "Au", "allowed_in": "neither Raman nor infrared", "gruneisen_parameter": 0.82, "slope_cm-1_per_GPa": 5.5, "kinetic_energy_and_motion": "O 89%; bends SiO₄ groups"}, {"frequency_cm-1": 603, "symmetry": "B2g", "allowed_in": "Raman", "gruneisen_parameter": 0.44, "slope_cm-1_per_GPa": 3.1, "kinetic_energy_and_motion": "O 84%; bends SiO₄ groups"}, {"frequency_cm-1": 627, "symmetry": "B3g", "allowed_in": "Raman", "gruneisen_parameter": 0.89, "slope_cm-1_per_GPa": 6.4, "kinetic_energy_and_motion": "O 89%; bends SiO₄ groups"}, {"frequency_cm-1": 629, "symmetry": "B1g", "allowed_in": "Raman", "gruneisen_parameter": 0.98, "slope_cm-1_per_GPa": 7.1, "kinetic_energy_and_motion": "O 94%; bends SiO₄ groups"}, {"frequency_cm-1": 857, "symmetry": "B3u", "allowed_in": "infrared", "gruneisen_parameter": 0.44, "slope_cm-1_per_GPa": 4.3, "kinetic_energy_and_motion": "O 99%; stretches Si–O symmetrically"}, {"frequency_cm-1": 858, "symmetry": "B1u", "allowed_in": "infrared", "gruneisen_parameter": 0.41, "slope_cm-1_per_GPa": 4.0, "kinetic_energy_and_motion": "O 99%; stretches Si–O symmetrically"}, {"frequency_cm-1": 862, "symmetry": "Ag", "allowed_in": "Raman", "gruneisen_parameter": 0.48, "slope_cm-1_per_GPa": 4.8, "kinetic_energy_and_motion": "O 98%; stretches Si–O symmetrically"}, {"frequency_cm-1": 862, "symmetry": "B2g", "allowed_in": "Raman", "gruneisen_parameter": 0.46, "slope_cm-1_per_GPa": 4.5, "kinetic_energy_and_motion": "O 98%; stretches Si–O symmetrically"}, {"frequency_cm-1": 888, "symmetry": "Ag", "allowed_in": "Raman", "gruneisen_parameter": 0.34, "slope_cm-1_per_GPa": 3.5, "kinetic_energy_and_motion": "O 60%, Si 40%; stretches Si–O antisymmetrically"}, {"frequency_cm-1": 895, "symmetry": "B1u", "allowed_in": "infrared", "gruneisen_parameter": 0.55, "slope_cm-1_per_GPa": 5.7, "kinetic_energy_and_motion": "O 60%, Si 40%; stretches Si–O antisymmetrically"}, {"frequency_cm-1": 903, "symmetry": "B2u", "allowed_in": "infrared", "gruneisen_parameter": 0.41, "slope_cm-1_per_GPa": 4.3, "kinetic_energy_and_motion": "O 60%, Si 40%; stretches Si–O antisymmetrically"}, {"frequency_cm-1": 906, "symmetry": "B3g", "allowed_in": "Raman", "gruneisen_parameter": 0.42, "slope_cm-1_per_GPa": 4.4, "kinetic_energy_and_motion": "O 58%, Si 42%; stretches Si–O antisymmetrically"}, {"frequency_cm-1": 912, "symmetry": "B3u", "allowed_in": "infrared", "gruneisen_parameter": 0.35, "slope_cm-1_per_GPa": 3.7, "kinetic_energy_and_motion": "O 61%, Si 39%; stretches Si–O antisymmetrically"}, {"frequency_cm-1": 917, "symmetry": "B2g", "allowed_in": "Raman", "gruneisen_parameter": 0.36, "slope_cm-1_per_GPa": 3.8, "kinetic_energy_and_motion": "O 62%, Si 38%; stretches Si–O antisymmetrically"}, {"frequency_cm-1": 925, "symmetry": "Ag", "allowed_in": "Raman", "gruneisen_parameter": 0.69, "slope_cm-1_per_GPa": 7.4, "kinetic_energy_and_motion": "O 59%, Si 41%; stretches Si–O antisymmetrically"}, {"frequency_cm-1": 932, "symmetry": "B2g", "allowed_in": "Raman", "gruneisen_parameter": 0.63, "slope_cm-1_per_GPa": 6.8, "kinetic_energy_and_motion": "O 58%, Si 42%; stretches Si–O antisymmetrically"}, {"frequency_cm-1": 939, "symmetry": "Au", "allowed_in": "neither Raman nor infrared", "gruneisen_parameter": 0.39, "slope_cm-1_per_GPa": 4.3, "kinetic_energy_and_motion": "O 59%, Si 41%; stretches Si–O antisymmetrically"}, {"frequency_cm-1": 943, "symmetry": "B3u", "allowed_in": "infrared", "gruneisen_parameter": 0.66, "slope_cm-1_per_GPa": 7.2, "kinetic_energy_and_motion": "O 59%, Si 41%; stretches Si–O antisymmetrically"}, {"frequency_cm-1": 947, "symmetry": "B1g", "allowed_in": "Raman", "gruneisen_parameter": 0.41, "slope_cm-1_per_GPa": 4.5, "kinetic_energy_and_motion": "O 58%, Si 42%; stretches Si–O antisymmetrically"}, {"frequency_cm-1": 1026, "symmetry": "B1u", "allowed_in": "infrared", "gruneisen_parameter": 0.45, "slope_cm-1_per_GPa": 5.4, "kinetic_energy_and_motion": "O 58%, Si 42%; stretches Si–O antisymmetrically"}], "bulk_modulus_GPa": 87, "percent_change_of_axes_for_1_percent_of_volume": {"a": 0.35, "b": 0.27, "c": 0.38}}, "ground_state": {"method": "r²SCAN", "program": "dft", "energy_above_hull_meV_per_atom": 14, "magnetic_order": "none"}, "notes_on_the_results": {"notes": ["A separate calculation of its harmonic spectrum, by frozen waves, found no imaginary mode at its own wavevectors.", "The remaining notes are on the crystal's structure and ground state.", "The crystal lies 14 meV per atom above another structure of this formula, a measured one (COD 9007627) in space group R-3."]}, "run_times": {"this_property": ["r²SCAN relaxation in a fixed cell, 6 runs (28 atoms, 108 k-points): from 14 s to 23 s (both of those: 5 steps) on 16 vCPUs, summing to 1.8 min.", "r²SCAN DFPT Γ-point phonons with their ground state, 3 runs (28 atoms, 36 k-points): 52 to 60 s each on 16 vCPUs (AMD EPYC), summing to 2.8 min.", "Together these used 74 vCPU-minutes."]}}